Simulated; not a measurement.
{"formula": "Tl2BiP2S7", "space_group": "C2/c", "property": "relaxed structure and ground state", "method": {"name": "BEEF-vdW", "program": "VASP 6.6.1", "in_general": "The crystal is relaxed with density functional theory in VASP, a plane-wave PAW code, using BEEF-vdW, a nonlocal van der Waals functional that was trained on molecules, solids and surfaces, with spin. DFT starts from a learned potential's guess (PET-MAD or PET-OMat) where that lies near the starting structure, and from the starting structure too where the guess goes far. A few collinear magnetic orders are tried wherever a moment survives, and the relaxation keeps the starting symmetry unless such an order lowers it. All this is at 0 K, for perfectly ordered crystals, without zero-point energy, spin–orbit coupling or a Hubbard U. VASP gives the energies, forces and stresses, and our own optimiser moves the atoms and the cell, with the stress corrected for the finite cutoff.", "caveats": ["Spin–orbit coupling, which is left out, may narrow this gap. In our tests on 266 insulators with bismuth, pooled over methods from PBE and r²SCAN to hybrids and G₀W₀, it took 0.45 eV off the gap in the median, and up to 1.7."]}, "values": {"volume_Å3_per_atom": 28.44, "density_g_per_cm3": 4.4, "formation_energy_eV_per_atom": -0.425, "band_gap_eV": 2.22, "least_direct_gap_eV": 2.23, "magnetic_order": "none"}, "structure": {"cell": {"a": 23.734, "b": 6.881, "c": 19.422, "beta": 120.6}, "sites": [["Tl", "8f", 0.0072, 0.0466, 0.3802], ["Tl", "8f", 0.1803, 0.4963, 0.5298], ["Bi", "8f", 0.1634, 0.4361, 0.7465], ["P", "8f", 0.0495, 0.4634, 0.807], ["P", "8f", 0.1638, 0.0132, 0.1376], ["S", "8f", 0.0319, 0.4657, 0.8973], ["S", "8f", 0.0964, 0.216, 0.8026], ["S", "8f", 0.1015, 0.2181, 0.5877], ["S", "8f", 0.0994, 0.3012, 0.3009], ["S", "8f", 0.1092, 0.2613, 0.1061], ["S", "8f", 0.2165, 0.0288, 0.7607], ["S", "8f", 0.2305, 0.0219, 0.0985]], "relaxed_in": "BEEF-vdW", "starting_structure": "a measured one from the Crystallography Open Database", "before_relaxation": {"space_group": "C2/c", "cell": {"a": 22.964, "b": 6.694, "c": 18.472, "beta": 121.2}, "sites": [["Tl", "8f", 0.011, 0.0234, 0.3864], ["Tl", "8f", 0.1819, 0.4988, 0.5269], ["Bi", "8f", 0.1605, 0.4558, 0.7454], ["P", "8f", 0.0488, 0.4824, 0.8112], ["P", "8f", 0.1624, 0.0021, 0.1348], ["S", "8f", 0.0242, 0.4837, 0.8996], ["S", "8f", 0.0985, 0.2295, 0.8104], ["S", "8f", 0.0986, 0.2356, 0.5827], ["S", "8f", 0.1015, 0.2754, 0.3088], ["S", "8f", 0.1048, 0.252, 0.0982], ["S", "8f", 0.2168, 0.0349, 0.7642], ["S", "8f", 0.2305, 0.0085, 0.0931]]}}, "measured": ["Measured at 175 K: a = 22.964 Å, b = 6.694 Å, c = 18.472 Å and β = 121.20° (McGuire et al., Chemistry of Materials, 2005; COD 4000519). The relaxed volume is 12.4% larger. In the measured cell, the relaxed fractional coordinates put every atom within 0.24 Å of its measured place."], "notes_on_the_results": {"notes": ["Relaxed Tl₂BiP₂S₇: space group C2/c, 48 atoms in the primitive cell, 28.44 Å³ per atom, 4.40 g/cm³", "Neighbours: Tl1 has 9 S at 3.26 to 3.70 Å [1 more S at 4.33 Å]. Tl2 has 5 S at 3.14 to 3.55 Å [1 more S at 3.78 Å]. Bi has 7 S at 2.79 to 3.14 Å. P1 has 3 S (1 at 2.00, 1 at 2.05 and 1 at 2.06 Å) and 1 P at 2.27 Å. P2 has 4 S (1 at 2.04, 1 at 2.05 and 2 at 2.08 Å). S1 has 1 P at 2.00 Å and 3 Tl (1 at 3.14, 1 at 3.39 and 1 at 3.56 Å). S2 and S4 have 1 P at 2.05 to 2.06 Å, 1 Bi at 2.79 to 2.89 Å (P–S–Bi 87 to 90°) and 2 Tl at 3.57 to 3.70 Å. S3 has 1 P at 2.05 Å, 1 Bi at 3.05 Å and 3 Tl (1 at 3.25, 1 at 3.46 and 1 at 3.67 Å). S5 has 1 P at 2.04 Å, 1 Bi at 3.14 Å and 2 Tl at 3.22 and 3.26 Å. S6 has 1 P at 2.08 Å, 2 Bi at 2.99 and 3.03 Å and 1 Tl at 3.53 Å. S7 has 1 P at 2.08 Å, 1 Bi at 2.79 Å (P–S–Bi 93°) and 1 Tl at 3.55 Å. The shortest Bi–P distance is 3.46 Å and Tl–P 3.84 Å.", "DFT ends in this structure both from the starting structure and from a learned potential's guess.", "Formation energy: −0.425 eV per atom, from hcp Tl (space group P6_3/mmc), rhombohedral Bi (space group R-3m), black P (space group Cmce; measured enthalpies usually start from red P or else from white P, which lies higher) and orthorhombic S₈ (space group Fddd).", "Magnetism: no moments survive from a start with parallel spins.", "Band gap (BEEF-vdW): 2.22 eV, indirect, from the zone-boundary point k = (0.5, 0.5, 0) to a point near k = (0.29, 0, −0.51). The least direct gap is 2.23 eV, at a point near k = (0.29, 0, −0.52). Spin–orbit coupling, which is left out, may narrow this gap. In our tests on 266 insulators with bismuth, pooled over methods from PBE and r²SCAN to hybrids and G₀W₀, it took 0.45 eV off the gap in the median, and up to 1.7. Here k is in the reciprocal axes of the conventional cell."]}, "run_times": {"this_calculation": ["The learned potential PET-MAD, first guess at the structure, which DFT may not use (48 atoms): 35 s on 4 vCPUs (AMD EPYC).", "VASP, BEEF-vdW single point, 2 runs (48 atoms, 5 k-points, spin-polarised, light settings): 5.5 min each on 32 vCPUs.", "The learned potential PET-OMat, finite-difference Hessian to precondition DFT's relaxation, 3 runs (48 atoms): 17 to 21 s each on 4 vCPUs (Intel Xeon), summing to 55 s.", "VASP, BEEF-vdW relaxation, 3 runs (48 atoms): from 18 min (3 k-points, 7 steps) to 36 min (24 k-points, 3 steps) on 32 vCPUs (AMD EPYC), summing to 75 min.", "VASP, BEEF-vdW single point with band energies (48 atoms, 10 k-points, bands at 88 k-points): 47 min on 32 vCPUs (Intel Xeon).", "Together these used 71 vCPU-hours."]}}